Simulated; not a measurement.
{"formula": "KAlH4P4O14", "space_group": "P-1", "property": "surface energy and band edges", "of": {"face": "(0 1 0)", "termination": "half a plane of KH2, with O at 0.70 Å beneath it as cut"}, "method": {"name": "r²SCAN+rVV10 on a slab, with HSE06 for the band edges that are marked so", "program": "dft", "known_error": "In our tests on ten faces, ionisation energies were on average 0.4 eV off in HSE06 and 0.8 in r²SCAN, and up to 1.1 and 1.7 too low (MgO), and seven faces' affinities 0.3 and 0.4 eV off on average, and up to 0.9 and 1.2; the surface energy is untested."}, "notes": ["Layers, chains or molecules can stay where the learned potential left them, with forces under the limit, so the outer atoms' moves are unsure.", "The cut leaves half of one plane on each side, and a face that ends in a whole plane can have very different values.", "The cut breaks 10.8 K–O (2.69 to 3.14 Å) bonds per nm², besides 5.4 H···O (1.56 Å) hydrogen bonds, for the two new faces together.", "The slab is bare and stoichiometric. A learned potential (PET-OMat) chose its cut and starting positions, from which r²SCAN+rVV10 relaxed it, with its middle held. A reconstruction may have been missed.", "The remaining notes are on the crystal's structure and ground state.", "The gap in r²SCAN+rVV10 is typically 20 to 30% too narrow, by our tests."], "caution": "Some of these results are doubtful; see the notes after them.", "values": {"surface_energy_J_per_m2": 0.36, "ionisation_energy_eV": 6.82, "electron_affinity_eV": 0.29, "ionisation_energy_hse06_eV": 7.67, "electron_affinity_hse06_eV": -0.15, "tensile_surface_stress_averaged_over_directions_N_per_m": 0.1, "outer_atoms_move_out_from_slab_middle_A": {"K": -0.45, "H": {"least": -0.88, "greatest": -0.6}}}, "structure": {"cell": {"a": 4.849, "b": 7.377, "c": 7.648, "alpha": 82.54, "beta": 84.25, "gamma": 74.63}, "sites": [["K", "1a", 0, 0, 0], ["Al", "1c", 0, 0.5, 0], ["H", "2i", 0.1224, 0.7878, 0.4156], ["H", "2i", 0.3093, 0.9965, 0.616], ["P", "2i", 0.3156, 0.2368, 0.3175], ["P", "2i", 0.4214, 0.6085, 0.2294], ["O", "2i", 0.1667, 0.2779, 0.1478], ["O", "2i", 0.1638, 0.1614, 0.4794], ["O", "2i", 0.2483, 0.629, 0.0709], ["O", "2i", 0.2644, 0.4111, 0.8129], ["O", "2i", 0.3054, 0.7807, 0.3364], ["O", "2i", 0.3696, 0.4319, 0.3606], ["O", "2i", 0.3817, 0.8982, 0.7174]], "relaxed_in": "r²SCAN+rVV10", "starting_structure": "a calculated one from the Materials Project", "slab": {"atoms": 144, "thickness_A": 21.2, "surface_cell": {"a": 7.65, "b": 9.7, "gamma": 84.3}}}, "ground_state": {"method": "r²SCAN+rVV10", "program": "dft", "energy_above_hull_meV_per_atom": 0, "magnetic_order": "none"}, "notes_on_the_results": {"notes": ["Relaxing moves K atoms by up to 1.6 Å, so the values are of a face that has rearranged, and may no longer end as it was cut.", "The gap is wider than any in our tests, so the band edges may be off by more than in those.", "Another cut of this face gives 0.44 J/m²."]}, "run_times": {"this_property": ["The learned potential PET-OMat, first guess at the structure, which DFT may not use (24 atoms): 13 s on 4 vCPUs (AMD EPYC).", "The learned potential PET-OMat, screening and relaxations of candidate slabs, 3 runs (at most 128 atoms): from 3.5 min (1 face) to 12 min (16 faces) on 16 vCPUs (Intel Xeon), summing to 20 min.", "r²SCAN+rVV10 relaxation in a fixed cell, 7 runs (cell with vacuum): from 38 s (96 atoms, 6 k-points, 9 steps) to 2.9 min (192 atoms, 4 k-points, 10 steps) on 16 vCPUs (AMD EPYC), summing to 10 min.", "r²SCAN+rVV10 single point, 13 runs: from 7 s (24 atoms, 72 k-points) to 1.7 min (192 atoms, 6 k-points, cell with vacuum) on 16 vCPUs (AMD EPYC), summing to 7.7 min.", "r²SCAN+rVV10 single point with band energies, 4 runs: from 7 s (24 atoms, 40 k-points, bands at 1 k-point) to 3.1 min (192 atoms, 6 k-points, bands at 14 k-points, cell with vacuum) on 16 vCPUs (AMD EPYC), summing to 6.6 min.", "r²SCAN+rVV10 single point with band energies (24 atoms, 24 k-points, bands at 1 k-point): 10 s on 4 vCPUs (AMD EPYC).", "HSE06 single point with band energies (24 atoms, 24 k-points, bands at 2 k-points): 25 s on 16 vCPUs (AMD EPYC).", "HSE06 single point, 3 runs (cell with vacuum): from 90 s (96 atoms, 4 k-points) to 1.8 min (120 atoms, 2 k-points) on 16 vCPUs (AMD EPYC), summing to 4.8 min.", "Together these used 13 vCPU-hours.", "These runs were for 4 cuts of its faces together."]}}